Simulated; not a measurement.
{"formula": "C12H8CdN8S2", "space_group": "P-1", "property": "vacancy", "of": {"defect": "H vacancy", "site": ["H", "2i", 0.4276, 0.5108, 0.2307], "charge": 0}, "method": {"name": "r²SCAN+rVV10 supercell, relaxed in a fixed cell", "program": "dft", "known_error": "In 25 pure metals the vacancy's energy was 0.3 eV from the measured one on average and up to 1.1 eV off, and five vacancies other than O's in compounds with a gap were 0.2 to 1.1 eV too low; no alloy or metallic compound was checked, and of magnetic compounds only two oxides, whose O vacancies were 0.3 and 0.9 eV too high."}, "notes": ["It is in a supercell of 124 atoms that repeats every 11.4 Å.", "In the compound the chemical potential of H is at most its element's, and wherever it is lower, the vacancy costs less by as much.", "Only the neutral defect was calculated, though in a crystal with a gap a charged one may cost less.", "An element's sites are numbered in the order in which the structure lists them.", "The remaining notes are on the crystal's structure and ground state.", "The gap in r²SCAN+rVV10 is typically 20 to 30% too narrow, by our tests."], "values": {"formation_energy_with_its_atom_put_in_its_element_eV": 2.71, "the_same_with_no_atom_moved_eV": 2.8, "element_as": "H₂ molecules", "change_of_net_moment_muB": 1.0}, "structure": {"cell": {"a": 5.491, "b": 7.176, "c": 9.363, "alpha": 94.81, "beta": 102.77, "gamma": 94.49}, "sites": [["Cd", "1a", 0, 0, 0], ["C", "2i", 0.0624, 0.796, 0.4357], ["C", "2i", 0.252, 0.1771, 0.7438], ["C", "2i", 0.3076, 0.3817, 0.4044], ["C", "2i", 0.3489, 0.3765, 0.5558], ["C", "2i", 0.4376, 0.7729, 0.9123], ["C", "2i", 0.459, 0.5065, 0.3486], ["N", "2i", 0.0513, 0.088, 0.7701], ["N", "2i", 0.1499, 0.8949, 0.3439], ["N", "2i", 0.1899, 0.2541, 0.6148], ["N", "2i", 0.3837, 0.1413, 0.107], ["H", "2i", 0.1716, 0.7556, 0.5371], ["H", "2i", 0.1632, 0.2872, 0.3294], ["H", "2i", 0.4407, 0.1859, 0.81], ["H", "2i", 0.4276, 0.5108, 0.2307], ["S", "2i", 0.1883, 0.6554, 0.9389]], "relaxed_in": "r²SCAN+rVV10", "starting_structure": "a measured one from the Crystallography Open Database"}, "ground_state": {"method": "r²SCAN+rVV10", "program": "dft", "energy_above_hull_meV_per_atom": 263, "magnetic_order": "none"}, "notes_on_the_results": {"notes": ["Of the sites that DFT relaxed, the cheapest is H4.", "Relaxing moves the nearest atom, C, by 0.07 Å outwards.", "The crystal's gap in r²SCAN+rVV10 is 3.43 eV, and the vacancy leaves 1.0 empty states in it, about 2.4 eV above the valence band.", "A learned potential (PET-OMat) gave DFT its first guesses, and found no other low minimum by pushing the atoms around this vacancy. Also relaxed: H2, 0.03 eV higher (its largest move is S's 0.14 Å); H3, 0.30 eV higher (its largest move is C's 0.19 Å); H1, 0.31 eV higher (its largest move is H's 0.11 Å)."]}, "run_times": {"this_property": ["The learned potential PET-OMat, relaxations of a supercell with a vacancy (123 atoms, 4 defect positions): 7.2 min on 16 vCPUs (AMD EPYC).", "r²SCAN+rVV10 relaxation in a fixed cell, 9 runs (4 k-points): from 29 s (123 atoms, 7 steps) to 76 s (123 atoms, spin-polarised, 10 steps) on 16 vCPUs (AMD EPYC), summing to 7.0 min.", "r²SCAN+rVV10 single point, 15 runs: from 8 s (31 atoms, 48 k-points) to 59 s (123 atoms, 12 k-points, spin-polarised) on 16 vCPUs (AMD EPYC), summing to 7.3 min.", "r²SCAN+rVV10 single point (31 atoms, 16 k-points): 15 s on 4 vCPUs (AMD EPYC).", "Together these used 5.8 vCPU-hours.", "Its runs, timed or not, include those on the perfect crystal, but not any shared ones behind its element's energy."]}}